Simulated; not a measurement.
{"formula": "Zn", "space_group": "P6_3/mmc", "property": "relaxed structure and ground state", "method": {"name": "r²SCAN0", "program": "dft", "in_general": "The crystal is relaxed with density functional theory in a plane-wave PAW code, using r²SCAN0, a hybrid of r²SCAN with a quarter of exact exchange, with spin. DFT starts from a learned potential's guess (PET-MAD or PET-OMat) where that lies near the starting structure, and from the starting structure too where the guess goes far. A few collinear magnetic orders are tried wherever a moment survives, and the relaxation keeps the starting symmetry unless such an order lowers it. All this is at 0 K, for perfectly ordered crystals, without zero-point energy, spin–orbit coupling, a Hubbard U or long-range dispersion forces. Here r²SCAN relaxes each crystal first and searches its magnetic orders. r²SCAN0 then relaxes it again on a coarser k-mesh, and its energy is corrected to the usual mesh by the change that r²SCAN shows between the two. In HSE06, where we tested it, that leaves an error of about 2 meV per atom in an insulator, and up to 20 in a metal. Where both functionals give a crystal no moments and a gap of over 0.15 eV, and r²SCAN shows that the coarser mesh displaces its structure, that is corrected in the same way."}, "notes": ["r²SCAN0 began from r²SCAN's result, and ran on a coarser k-mesh. Its energy is corrected to the usual mesh by the change that r²SCAN shows between the two, which in a metal leaves it uncertain by 5 to 20 meV per atom."], "values": {"volume_Å3_per_atom": 14.79, "density_g_per_cm3": 7.34, "formation_energy_eV_per_atom": 0.0, "band_gap_eV": 0.0, "magnetic_order": "none"}, "structure": {"cell": {"a": 2.613, "c": 5.001}, "sites": [["Zn", "2c", "1/3", "2/3", 0.25]], "relaxed_in": "r²SCAN0", "starting_structure": "a measured one from the Crystallography Open Database", "before_relaxation": {"space_group": "P6_3/mmc", "cell": {"a": 2.665, "c": 4.947}, "sites": [["Zn", "2c", "1/3", "2/3", 0.25]]}}, "measured": ["Measured at an unlisted temperature: a = 2.665 Å and c = 4.947 Å (Wyckoff, Crystal Structures, volume 1, 1963; COD 9008522). The relaxed volume is 2.8% smaller."], "notes_on_the_results": {"notes": ["Relaxed Zn: space group P6_3/mmc, 2 atoms in the primitive cell, 14.79 Å³ per atom, 7.34 g/cm³", "Neighbours: Zn has 12 Zn (6 at 2.61 and 6 at 2.92 Å) [anticuboctahedron].", "DFT ends in this structure both from the starting structure and from a learned potential's guess.", "Formation energy: 0.000 eV per atom, from hcp Zn (space group P6_3/mmc).", "Magnetism: no moments. No lower state with moments came from a search in r²SCAN.", "r²SCAN had relaxed the crystal to 14.34 Å³ per atom.", "Band gap (r²SCAN0): none, so it is a metal."]}, "run_times": {"this_calculation": ["r²SCAN single point, 6 runs (2 atoms): from 1 s (2,304 k-points, light settings) to 4 s (2,304 k-points, spin-polarised, light settings) on 4 vCPUs (AMD EPYC), summing to 13 s.", "r²SCAN relaxation, 6 runs (2 atoms): from 3 s (1,568 k-points, 2 steps) to 25 s (3,610 k-points, 12 steps) on 4 vCPUs (AMD EPYC), summing to 69 s.", "r²SCAN0 relaxation (2 atoms, 1,800 k-points, 6 steps): 3.6 min on 16 vCPUs (Intel Xeon).", "Together these used 63 vCPU-minutes."]}}